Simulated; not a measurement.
{"step": "Rh(CH2CHCH2)(CO)* → Rh(CO)* + CH2CHCH2*", "face": "Rh(111)", "about": "Part of a network of reactions for the thermal atomic layer deposition of Rh on itself. The slab was cut from the crystal at rev-vdW-DF2's lattice (a = 3.811 Å), and is 6.6 Å thick, with its lowest 50% of atoms held. In rev-vdW-DF2's tests of this slab with Cl, CO and an adatom, a finer k-mesh than the energies' moved an energy of adsorption by up to 0.01 eV (0.6%), a wider cell (where the site was the same) by 0.04 eV (2.1%), and more held layers by 0.06 eV (3.0%), where the percentages are of those energies' mean size. The clean slab has no moment in rev-vdW-DF2, but r²SCAN+rVV10 has a magnetic state that is 3 meV an atom lower, which isn't used.", "method": "Plane-wave PAW DFT in our DFT code. rev-vdW-DF2 made the structures and vibrations, from starts that learned potentials proposed, and r²SCAN+rVV10, optB88-vdW and RPBE are single points on those structures. optB88-vdW is close kin to rev-vdW-DF2, so their agreement shows little, and RPBE has no dispersion, so it binds large fragments too weakly. A star marks what is adsorbed. Each fragment is alone in its cell on a clean face, where a film that grows is crowded and rough. Energies are electronic, with no zero-point energy unless they say so. The slab is Rh64, with its lowest 32 atoms held, in a cell of 1.01 nm² by 25 Å, with a dipole correction. Its k-mesh is 2×2 shifted for structures and 3×3 shifted for energies, which are extrapolated from a Gaussian smearing of 0.2 eV. Each energy had a search for lower electronic states. rev-vdW-DF2's also tested for a magnet, and the other methods have spin only where it found one. Wavenumbers are with the slab held still, so by the reduced mass the stretch of a bond to one of its atoms is too low, by up to about half where that atom is much the lighter. Reactants and products are each at their lowest found, and apart, from runs that aren't among those timed here. Atoms count as bonded within 1.22 times the sum of their covalent radii plus 0.1 Å, and hollows of different stacking aren't told apart.", "search": "The learned potential PET-MAD began 32 scans, and refined the lowest, which it also tried at 24 other places. Another learned potential climbed from 32 copies of the lowest tops. DFT tried 2 of the lowest paths, and a lower one may exist. Moves between sites and conformers are taken to be faster than the step. One calculator jumped between all these structures, which is the likely cause of any warning on its trajectory's energy.", "known_errors": ["Against 15 barriers of small molecules on Ru, Rh, Ir and NiAl, derived from measurements (three are those of functionals that match molecular beams, one of them RPBE), the mean absolute error was 0.41 eV (46% of the mean size) in rev-vdW-DF2, 0.50 (55%) in r²SCAN+rVV10, 0.35 (39%) in optB88-vdW and 0.16 (18%) in RPBE. On average rev-vdW-DF2 put the 7 from the gas 0.56 eV (77%) too low, the 5 splittings on the surface 0.29 eV (31%) too low and the 3 recombinations 0.28 eV (22%) too high. In rev-vdW-DF2, 29 differences between them of over 0.2 eV (0.87 on average) were 58% off, and 86% had the right sign. So rev-vdW-DF2 missed our pass mark (0.2 eV and 25%, with differences under 50% off and 85% right in sign). RPBE met it. Trends between faces are barely tested. No measured case had a halogen, a precursor or a large ligand, or was on Mo or a silicide.", "In all 26 whole reactions that were checked against tabulated enthalpies (of metal halides, carbonyls and RuO₄), all four methods put the way from the gaseous precursor to the film too far uphill, by a mean 1.6 to 1.9 eV a molecule (47% to 57% of the mean size). Their spread doesn't show this error, and how it's shared among the steps is unknown.", "A random 162 steps were searched again on PET-MAD alone, about three times as hard and from another seed. In rev-vdW-DF2 its top was over 0.1 eV lower (about 14% of a typical barrier) in 24, and that much higher in 11. Only 10 of the lower ones were converged saddles that lead to the products, and those were at most 0.5 eV lower.", "As a test of the program alone, VASP made r²SCAN+rVV10 single points on the same structures for 1099 steps of smaller fragments without spin. Its barriers differed from our DFT code's by a mean 0.004 eV (0.6% of their mean size), and by at most 0.03."], "outcome": "The top is a saddle that was converged on DFT's forces, with a negative curvature along its mode. DFT relaxations from its two sides gave the structures before and after it. Those could stop at 0.05 eV/Å, so either may be a shelf and no true minimum. It's the highest point of a path of several stages, not all of which DFT followed. The reactants are still whole on both sides of this saddle, so it only changes how they're bound. A further search went on from there towards the products, and its top lies 0.05 eV lower in rev-vdW-DF2, though that is no converged saddle.", "top_above_the_reactants_eV": {"rev-vdW-DF2": 0.22, "r²SCAN+rVV10": 0.16, "optB88-vdW": 0.28, "RPBE": 0.59, "range": "0.43 eV, 138% of their mean size (0.12 eV without RPBE)"}, "reaction_energy_eV": {"rev-vdW-DF2": 0.1, "r²SCAN+rVV10": 0.05, "optB88-vdW": 0.12, "RPBE": 0.37, "range": "0.32 eV, 200% of their mean size (0.07 eV without RPBE)", "signs": "agree"}, "rates": {"about": "By transition-state theory, at kT/h over the highest in free energy of the top and the two sides, with no tunnelling, diffusion or count of equivalent paths. Where two fragments meet, a constant is per site, and is to be multiplied by both coverages. The adsorbate's atoms vibrate harmonically on a rigid slab, with imaginary modes and those under 50 cm⁻¹ raised to that, which understates the entropy of what is loosely bound.", "°C": [200, 300, 400], "forward": {"rev-vdW-DF2_zero_point_change_to_the_top_eV": -0.1, "rev-vdW-DF2_prefactor_over_the_top_at_300_°C_per_s": "1.4e+12", "log10_rate_constant_per_s": {"rev-vdW-DF2": [10.9, 11.1, 11.3], "r²SCAN+rVV10": [11.5, 11.7, 11.8], "optB88-vdW": [10.2, 10.6, 10.9], "RPBE": [6.9, 7.8, 8.5], "range": [4.6, 3.9, 3.3], "range_without_RPBE": [1.3, 1.1, 0.9]}}, "backward": {"rev-vdW-DF2_zero_point_change_to_the_top_eV": -0.07, "rev-vdW-DF2_prefactor_over_the_top_at_300_°C_per_s": "2.2e+12", "log10_rate_constant_per_s": {"rev-vdW-DF2": [11.8, 11.9, 12.0], "r²SCAN+rVV10": [11.9, 12.0, 12.1], "optB88-vdW": [11.4, 11.6, 11.7], "RPBE": [10.7, 11.0, 11.3], "range": [1.2, 1.0, 0.8], "range_without_RPBE": [0.5, 0.4, 0.4]}}}, "in_rev-vdW-DF2": {"apart": {"Rh(CH2CHCH2)(CO)*": "Rh to 3 Rh; C to 1 Rh", "Rh(CO)*": "Rh to 3 Rh; C to 1 Rh", "CH2CHCH2*": "C to 1 Rh (×3)"}, "along_the_path": {"before": {"eV_against_the_top_on_the_structures_mesh": -0.11, "parting_Rh1–C2_Å": 2.06, "bonded": "Rh to 3 Rh; C to 1 Rh (×3)"}, "top": {"eV_against_the_top_on_the_structures_mesh": 0.0, "parting_Rh1–C2_Å": 2.1, "bonded": "Rh to 4 Rh; C to 1 Rh (×3)"}, "after": {"eV_against_the_top_on_the_structures_mesh": -0.05, "parting_Rh1–C2_Å": 2.22, "bonded": "Rh to 4 Rh; C to 1 Rh (×4)"}}, "at_the_top": {"bonds_to_the_slab_Å": {"Rh1–Rh(s)": [2.45, 2.49, 2.8, 2.95], "C5–Rh(s)": [2.22], "C7–Rh(s)": [2.17], "C10–Rh(s)": [1.96]}, "own_bonds_Å": {"Rh1–C2": 2.1, "C2–C5": 1.45, "C5–C7": 1.45, "Rh1–C10": 2.04, "C10–O11": 1.18}, "bader_charge_e": -0.25, "bader_charges_e": {"Rh1": 0.22, "C2": -0.15, "C5": -0.07, "C7": -0.15, "C10": 0.8, "O11": -1.09}, "work_function_eV": {"clean": 5.43, "with_it": 4.89}, "d_band_centre_of_the_bonded_atoms_when_clean_eV": -1.77, "largest_move_of_a_slab_atom_Å": 0.24, "wavenumbers_cm-1": "41i 40 68 77 106 154 178 215 283 340 372 386 412 415 468 519 596 868 890 918 951 969 1155 1174 1306 1350 1393 1798 2796 2849 2910 2943 3008", "structure_Å": "Rh1 0.00 0.00 1.97; C2 0.02 -1.89 2.87; H3 -0.49 -1.37 3.72; H4 1.05 -2.20 3.11; C5 -0.82 -2.89 2.24; H6 -1.90 -2.70 2.34; C7 -0.49 -4.29 2.00; H8 -1.24 -5.02 2.37; H9 0.53 -4.60 2.28; C10 -0.09 2.02 2.19; O11 -0.12 2.63 3.20; Rh(s) 1.41 -0.12 -0.03; Rh(s) -0.06 2.21 0.24; Rh(s) -1.52 -0.09 -0.01; Rh(s) -0.11 -2.36 0.20; Rh(s) -1.38 -4.78 0.08"}}, "run_times": ["a search for a fragment's poses with the learned potential PET-MAD (75 atoms): 984 s on 16 vCPUs (AMD EPYC).", "a search for a step's saddles with the learned potential PET-MAD, 2 runs (75 atoms): 1,242 to 2,452 s each on 16 vCPUs (AMD EPYC).", "rev-vdW-DF2 search for a saddle and its ends in our DFT code, with the learned potential PET-MAD choosing the steps, 2 runs (75 atoms): 830 to 1,115 s each on 16 vCPUs (AMD EPYC).", "rev-vdW-DF2 relaxation of a slab in our DFT code (64 atoms): 27 s on 16 vCPUs (AMD EPYC).", "rev-vdW-DF2 single point on a slab in our DFT code, with a search for lower electronic states, 3 runs (64 to 75 atoms): 18 to 423 s each on 16 vCPUs (AMD EPYC).", "r²SCAN+rVV10 single point on a slab in our DFT code, with a search for lower electronic states, 2 runs (64 to 75 atoms): 101 to 246 s each on 16 vCPUs (AMD EPYC).", "optB88-vdW single point on a slab in our DFT code, with a search for lower electronic states, 2 runs (64 to 75 atoms): 40 to 70 s each on 16 vCPUs (AMD EPYC).", "RPBE single point on a slab in our DFT code, with a search for lower electronic states, 2 runs (64 to 75 atoms): 29 to 75 s each on 16 vCPUs (AMD EPYC).", "searches for saddles and their ends with a learned potential, and not DFT (75 atoms): 26 s on one shared H100.", "rev-vdW-DF2 force constants of an adsorbate by finite differences in our DFT code, 2 runs (75 atoms): 661 to 752 s each on 16 vCPUs (AMD EPYC)."]}